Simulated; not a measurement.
{"formula": "CsBiMnSe3", "space_group": "Cmcm", "property": "altermagnetism and spin splitting", "method": {"name": "r²SCAN+rVV10", "program": "dft", "known_error": "Its classing of a given order agreed with a second analysis for all 137 antiferromagnets in our tests, so it is as sure as the calculated order and structure."}, "notes": ["In the calculated order, spins are opposed in all of the Mn–Mn pairs at 4.23 Å and in none at 5.77 Å. The real crystal's pattern can be another.", "The values leave out spin–orbit coupling.", "The remaining notes are on the crystal's structure and ground state.", "Without spin–orbit coupling, the gap in r²SCAN+rVV10 of a compound of Pb, Bi or Po can be far wider than the real one, as it is in PbTe and Bi₂Te₃.", "With spin–orbit coupling a gap in r²SCAN+rVV10 is usually too narrow, so it needn't be nearer the real one than the gap without.", "r²SCAN+rVV10 can choose the wrong magnetic order, or give one to a crystal that really has none."], "caution": "The crystal's structure or ground state is in some doubt; see the notes after the results.", "structure": {"cell": {"a": 4.235, "b": 15.793, "c": 11.247}, "sites": [["Cs", "4c", 0, 0.2607, 0.25], ["Bi", "4a", 0, 0, 0], ["Mn", "4c", 0, 0.5404, 0.25], ["Se", "4c", 0, 0.9461, 0.25], ["Se", "8f", 0, 0.3767, 0.5589]], "relaxed_in": "r²SCAN+rVV10", "starting_structure": "a calculated one from the Open Quantum Materials Database"}, "values": {"is_altermagnet": false, "largest_spin_moment_within_a_sphere_μB": 4.22}, "ground_state": {"method": "r²SCAN+rVV10", "program": "dft", "energy_above_hull_meV_per_atom": 28, "magnetic_order": "antiferromagnetic"}, "notes_on_the_results": {"notes": ["It isn't an altermagnet, since a translation takes one spin's atoms to the other's, which makes the two spins' bands the same at every k-point. None of the orders that were searched is one.", "The remaining notes are on the crystal's structure and ground state.", "The ground state's band edges weren't searched for again with spin–orbit coupling, so its gap with that may be too wide."]}}